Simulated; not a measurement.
{"case": "C in place of Si at the interface of NiSi(101) on Si(111)", "method": "The results below are calculated by density functional theory, and not measured. Each follows the name of its functional. The learned potential PET-MAD relaxed 275 starting structures. From its lowest, r²SCAN in our DFT code (PAW, 500 eV, Gaussian smearing of 0.1 eV) relaxed 26 to 0.02 eV/Å on a shifted 3×3 k-mesh, and gave the listed sites' values on 6×6. The slab has a dipole correction. Its two ends are held, at the distance that PET-MAD's relaxation or else the clean cell gave, unless r²SCAN's stress across it was over 0.3 GPa and so reset that. HSE06, also in our DFT code, ran on the whole cell at r²SCAN's structures. Its value is its difference from r²SCAN on 4×4, added to r²SCAN's. Taking that on 3×3 instead moves the energies and shifts that are given by up to 0.04 eV. For 6 of HSE06's sites our DFT code warned that a state with a gap or unpaired electrons might lie lower, which wasn't pursued. Band edges are the bulk crystal's in the same functional, placed in the cell by the potential at its atoms. For the lower density, only each region's lowest site, and any undistorted rival of a distorted one, were relaxed again by r²SCAN in a wider cell, with spin where they had it and values on 3×3. The meshes leave a change of under about 0.03 eV between the densities unresolved. A site has spin only where a moment is given. Nothing has spin–orbit coupling.", "check_against_measurements": "This method failed its check against measurements: r²SCAN missed 14 segregation and partition energies at silicides and germanides by 0.46 eV (root mean square), against 0.28 eV for guessing zero, though nearly all of those rest on one study each and about half weren't at equilibrium. Its shifts at the lowest site missed 22 measured changes in the effective barrier, mostly at unknown densities of dopant, by 0.26 eV, against 0.29 eV for guessing no change, and had the right sign for only 11 of the 15 that were 0.1 eV or more. No measurement tested the segregation energy from the semiconductor's interior, which site is lowest, the barriers themselves, or any value in HSE06 or at the lower density.", "numerical_checks": "In 24 cases at contacts, r²SCAN single points in VASP came within 0.08 eV of our DFT code's for one segregation energy each and any shift, and a finer k-mesh moved those by up to 0.04 eV. A longer search found no lower site for that energy but for a form of Se in Si that only a dense sheet can take. A slab thinner by a fifth moved four dopants' energies at one contact by up to 0.07 eV from the semiconductor's interior and 0.13 eV from the metal's.", "limits": "This is one ordered interface at 0 K, with one dopant atom in each cell. It has no steps, dislocations, vacancies, clusters or second phases, which can dominate a real sample, and nothing tests whether so much of the dopant would dissolve.", "interface": "Calculated figures here are r²SCAN's, unless another method is named. NiSi (MnP type, space group Pnma, with a = 5.11, b = 3.35 and c = 5.57 Å before straining) is laid with its (101) face on Si(111), and its [1 0 −1] direction along the semiconductor's [1 0 −1]. The semiconductor has r²SCAN's own lattice, and the contact is strained to fit it, by +1.9% along that direction and −0.4% across it. That leaves it under a mean tension of 2.4 GPa, which a relaxed film lacks. That stress lowers a dopant's energy inside the contact by about 0.08 eV for each 5 Å³ that it adds, and does the opposite for one that shrinks the crystal. This orientation was picked because it fits a small cell, and needn't be the one in which a real film grows. The Si ends in a plane of 4 Si. The next plane has 4 Si, and the one over it 4 Ni and 2 Si. At the interface, 3 Si lie off the contact's own sites, and are counted with it. The bonds from the semiconductor to the contact, up to 1.2 times the sum of the covalent radii, are 4 Si–Si of 2.31 to 2.40 Å. The slab has 29 Å of the semiconductor under 15 Å of the contact. The contact's far face is held on the strained crystal's sites, and is bare. Hydrogen closes every bond of the semiconductor's far face. The learned potential PET-MAD searched over where each crystal ends and how the two lie, with single atoms of Ni and Si added or removed, and r²SCAN relaxed 10 of its lowest structures. The lowest of those was taken. Short anneals with that potential then found no lower arrangement of the same atoms. The search may have missed a lower structure, and kept only abrupt ones, so any mixing or further reaction of the two crystals is left out. The structure wasn't compared with a measured one.", "definitions": "The segregation energy is that of the cell with C on the lowest site found at the interface, less that with it on the lowest found in one side's interior, both in place of Si. It is negative where the dopant prefers the interface, which reaches from about 4.6 Å under the boundary to 3.5 Å over it. The boundary is the height at which Si, below, meets NiSi. The energies in sites count from that lowest site at the interface. Every cell is neutral and has one dopant, so in an interior too the dopants form a sheet. Its carriers can pass to the other side, 1 to 2 nm away, so that reference isn't a bulk crystal's at a set Fermi level. The shift is the doped cell's barrier for electrons less the clean cell's, from the electrostatic potential at the deep atoms of each side, so that it includes any band bending in the first 1 to 2 nm. The barrier for holes changes by as much the other way. A barrier lies between the Fermi level and a band edge of bulk Si, and is negative where the Fermi level is in that band. C was also tried in place of Ni or as an interstitial, with DFT only where the potential put that near the lowest. Sites that replace different atoms are compared at the chemical potentials that the crystals Si and NiSi set.", "warnings": ["Some of these results are doubtful; see the notes after them."], "dopant_density_in_1e14_per_cm2": 1.95, "segregation_energy_eV": {"from the interior of Si": {"r2SCAN": -0.62, "HSE06": -0.53}, "from the interior of NiSi": {"r2SCAN": -2.36, "HSE06": -2.65}}, "electron_barrier_shift_eV": {"r2SCAN": 0.2, "HSE06": 0.26}, "lowest_site_at_the_interface": {"relaxed_in": "r2SCAN", "place": "the first atomic layer of NiSi", "sort": "in place of Si", "height_over_the_boundary_A": 1.0, "neighbours": "3 Si at 1.87 to 1.91 Å and 1 Ni at 2.04 Å", "replaces_atom": 86, "largest_move_of_another_atom_A": 0.7}, "partition_energy_eV": {"inside NiSi less inside Si": {"r2SCAN": 1.73, "HSE06": 2.12}}, "barriers_eV": {"r2SCAN": {"clean": {"for electrons": 0.39, "for holes": 0.39}, "doped": {"for electrons": 0.59, "for holes": 0.19}}, "HSE06": {"clean": {"for electrons": 0.52, "for holes": 0.64}, "doped": {"for electrons": 0.78, "for holes": 0.38}}}, "at_a_lower_density_in_r2SCAN": {"dopant_density_in_1e14_per_cm2": 0.97, "segregation_energy_eV": {"from the interior of Si": -0.47, "from the interior of NiSi": -2.25}, "electron_barrier_shift_eV": -0.02, "neighbours_at_the_interface": "4 Si at 1.93 to 2.03 Å"}, "over_all_sorts_of_site_in_r2SCAN": {"lowest_sort": {"at the interface": "in place of Ni", "inside Si": "in place of Si", "inside NiSi": "in place of Ni"}, "segregation_energy_eV": {"from the interior of Si": -0.86, "from the interior of NiSi": -1.37}, "electron_barrier_shift_eV": -0.02}, "sites": [{"relaxed_in": "r2SCAN", "place": "the interior of Si", "sort": "in place of Si", "height_over_the_boundary_A": -14.5, "neighbours": "4 Si at 1.99 to 2.04 Å", "replaces_atom": 36, "counts_as_the_interface": false, "energy_eV": {"r2SCAN": 0.62, "HSE06": 0.53}}, {"relaxed_in": "r2SCAN", "place": "the sixth atomic layer of Si", "sort": "in place of Si", "height_over_the_boundary_A": -8.2, "neighbours": "4 Si at 1.99 to 2.03 Å", "replaces_atom": 49, "counts_as_the_interface": false, "energy_eV": {"r2SCAN": 0.55}}, {"relaxed_in": "r2SCAN", "place": "the third atomic layer of Si", "sort": "in place of Si", "height_over_the_boundary_A": -4.4, "neighbours": "4 Si at 1.96 to 2.03 Å", "replaces_atom": 74, "counts_as_the_interface": true, "energy_eV": {"r2SCAN": 0.35, "HSE06": 0.25}, "electron_barrier_shift_eV": {"r2SCAN": -0.02, "HSE06": -0.01}}, {"relaxed_in": "r2SCAN", "place": "the first atomic layer of Si", "sort": "in place of Si", "height_over_the_boundary_A": -1.3, "neighbours": "4 Si at 1.92 to 2.04 Å", "replaces_atom": 85, "counts_as_the_interface": true, "energy_eV": {"r2SCAN": 0.14}, "electron_barrier_shift_eV": {"r2SCAN": -0.04}}, {"relaxed_in": "r2SCAN", "place": "the first atomic layer of NiSi", "sort": "in place of Si", "height_over_the_boundary_A": 1.0, "neighbours": "2 Si at 1.86 to 1.87 Å and 1 Ni at 1.91 Å", "replaces_atom": 86, "counts_as_the_interface": true, "energy_eV": {"r2SCAN": 0.17}, "electron_barrier_shift_eV": {"r2SCAN": 0.21}}, {"relaxed_in": "r2SCAN", "place": "the first atomic layer of NiSi", "sort": "in place of Si", "height_over_the_boundary_A": 1.0, "neighbours": "3 Si at 1.87 to 1.91 Å and 1 Ni at 2.05 Å", "replaces_atom": 86, "largest_move_of_another_atom_A": 0.7, "counts_as_the_interface": true, "energy_eV": {"r2SCAN": 0.02, "HSE06": 0.03}, "electron_barrier_shift_eV": {"r2SCAN": 0.22, "HSE06": 0.27}}, {"relaxed_in": "r2SCAN", "place": "the first atomic layer of NiSi", "sort": "in place of Si", "height_over_the_boundary_A": 1.0, "neighbours": "3 Si at 1.87 to 1.91 Å and 1 Ni at 2.04 Å", "replaces_atom": 86, "largest_move_of_another_atom_A": 0.7, "counts_as_the_interface": true, "energy_eV": {"r2SCAN": 0.0, "HSE06": 0.0}, "electron_barrier_shift_eV": {"r2SCAN": 0.2, "HSE06": 0.26}}, {"relaxed_in": "r2SCAN", "place": "the interface", "sort": "as an interstitial", "height_over_the_boundary_A": 1.5, "neighbours": "4 Si at 1.86 to 2.10 Å and 1 Ni at 2.02 Å", "counts_as_the_interface": true, "energy_eV": {"r2SCAN": -0.2}, "electron_barrier_shift_eV": {"r2SCAN": 0.1}}, {"relaxed_in": "r2SCAN", "place": "the second atomic layer of NiSi", "sort": "in place of Ni", "height_over_the_boundary_A": 2.6, "neighbours": "4 Si at 1.82 to 2.00 Å", "replaces_atom": 87, "moved_off_that_site_A": 0.9, "largest_move_of_another_atom_A": 0.7, "counts_as_the_interface": true, "energy_eV": {"r2SCAN": -0.24, "HSE06": -0.38}, "electron_barrier_shift_eV": {"r2SCAN": -0.02, "HSE06": 0.02}}, {"relaxed_in": "r2SCAN", "place": "the interior of NiSi", "sort": "in place of Si", "height_over_the_boundary_A": 8.0, "neighbours": "5 Ni at 1.92 to 2.07 Å", "replaces_atom": 112, "moved_off_that_site_A": 0.4, "counts_as_the_interface": false, "energy_eV": {"r2SCAN": 2.36, "HSE06": 2.65}}, {"relaxed_in": "r2SCAN", "place": "the interior of NiSi", "sort": "in place of Si", "height_over_the_boundary_A": 8.5, "neighbours": "6 Ni at 1.95 to 2.29 Å", "replaces_atom": 136, "counts_as_the_interface": false, "energy_eV": {"r2SCAN": 2.63}}, {"relaxed_in": "r2SCAN", "place": "the interior of NiSi", "sort": "in place of Ni", "height_over_the_boundary_A": 9.8, "neighbours": "4 Si at 1.89 to 2.15 Å and 1 Ni at 2.02 Å", "replaces_atom": 137, "moved_off_that_site_A": 0.9, "largest_move_of_another_atom_A": 0.6, "counts_as_the_interface": false, "energy_eV": {"r2SCAN": 1.13}}], "change_in_an_electrons_potential_energy": {"about": "In r²SCAN, with the dopant on that lowest site: the median over the other atoms in slices of 4 Å, against the deep atoms of Si.", "height_over_the_boundary_A": [-30, -27, -23, -18, -14, -10, -6, -2, 2, 6, 10, 14, 16], "eV": [0.0, 0.0, 0.0, 0.0, 0.0, 0.01, 0.01, 0.06, -0.12, -0.18, -0.2, -0.21, -0.2]}, "structures": {"about": "Cartesian positions in Å, both relaxed in r²SCAN. The doped one has the lowest site at the interface, and began from PET-MAD's relaxed structure. Atoms count from 1.", "cell": [[0.0, 6.6678, 0.0], [-7.6993, 0.0, 0.0], [0.0, 0.0, 60.8106]], "boundary_z": 38.18, "held_atoms": [1, 2, 8, 9, 15, 16, 22, 23, 29, 30, 31, 32, 126, 127, 128, 129, 130, 131, 132, 133, 145, 146, 147, 148, 149, 150, 151, 152], "clean": ["Si -5.764 3.333 7.995", "Si -3.839 4.444 8.755", "Si -3.841 4.445 11.110", "Si -1.916 5.556 11.897", "Si -1.918 5.556 14.254", "Si -7.692 6.667 15.041", "Si -7.694 6.668 17.399", "Si -7.689 6.666 7.995", "Si -5.764 1.110 8.755", "Si -5.766 1.111 11.110", "Si -3.841 2.222 11.897", "Si -3.843 2.222 14.254", "Si -1.918 3.333 15.040", "Si -1.919 3.334 17.398", "Si -1.914 3.333 7.995", "Si -7.689 4.444 8.755", "Si -7.691 4.445 11.110", "Si -5.766 5.556 11.897", "Si -5.767 5.556 14.254", "Si -3.843 6.667 15.041", "Si -3.844 6.668 17.399", "Si -3.839 6.666 7.995", "Si -1.914 1.110 8.755", "Si -1.916 1.111 11.110", "Si -7.691 2.222 11.897", "Si -7.692 2.222 14.254", "Si -5.768 3.333 15.040", "Si -5.769 3.334 17.398", "H -5.764 3.333 6.500", "H -7.689 6.666 6.500", "H -1.914 3.333 6.500", "H -3.839 6.666 6.500", "Si -5.769 1.111 18.185", "Si -5.771 1.112 20.543", "Si -3.846 2.223 21.330", "Si -3.848 2.224 23.688", "Si -1.924 3.335 24.477", "Si -1.927 3.335 26.836", "Si -7.701 4.447 27.620", "Si -7.705 4.447 29.979", "Si -5.787 5.563 30.772", "Si -7.694 4.445 18.184", "Si -7.695 4.445 20.542", "Si -5.770 5.556 21.327", "Si -5.771 5.556 23.684", "Si -3.848 6.668 24.470", "Si -3.850 6.668 26.827", "Si -1.921 1.106 27.607", "Si -1.919 1.102 29.961", "Si -7.706 2.220 30.753", "Si -1.919 1.111 18.186", "Si -1.921 1.112 20.544", "Si -7.696 2.223 21.331", "Si -7.697 2.224 23.690", "Si -5.772 3.335 24.477", "Si -5.774 3.337 26.837", "Si -3.850 4.451 27.625", "Si -3.853 4.455 29.987", "Si -1.925 5.557 30.784", "Si -3.844 4.445 18.184", "Si -3.845 4.445 20.541", "Si -1.921 5.556 21.329", "Si -1.922 5.557 23.686", "Si -7.695 6.667 24.469", "Si -7.695 6.666 26.825", "Si -5.773 1.112 27.617", "Si -5.773 1.114 29.975", "Si -3.835 2.222 30.738", "Si -5.798 5.563 33.134", "Si -3.870 0.010 33.894", "Si -3.900 0.019 36.244", "Si -2.466 1.166 39.442", "Si -7.708 2.221 33.108", "Si -5.756 3.308 33.832", "Si -5.720 3.309 36.163", "Si -3.847 4.466 37.010", "Si -4.459 4.518 39.267", "Si -1.931 5.559 33.153", "Si -0.018 0.022 33.955", "Si -0.022 0.046 36.338", "Si -5.736 1.171 39.537", "Si -3.822 2.220 33.085", "Si -1.918 3.331 33.937", "Si -1.917 3.329 36.315", "Si -7.625 4.435 36.931", "Si -6.796 4.504 39.088", "Ni -0.251 4.511 40.892", "Ni -4.119 6.390 40.586", "Ni -2.935 6.154 42.953", "Ni -6.649 4.504 42.990", "Si -1.287 4.507 42.937", "Si -6.411 6.209 41.332", "Si -1.841 6.068 40.905", "Si -4.433 4.504 42.044", "Ni -4.482 4.506 44.382", "Ni -0.663 6.203 44.421", "Si -2.921 6.168 45.222", "Si -6.087 6.167 44.586", "Si -0.969 4.506 45.960", "Ni -0.275 1.161 40.704", "Ni -4.120 2.625 40.572", "Ni -2.932 2.857 42.950", "Ni -6.735 1.175 43.041", "Si -1.319 1.171 42.796", "Si -6.422 2.802 41.316", "Si -1.830 2.938 40.898", "Si -4.513 1.179 42.290", "Ni -4.459 1.173 44.488", "Ni -0.663 2.810 44.419", "Si -2.919 2.846 45.221", "Si -6.087 2.845 44.589", "Si -0.984 1.173 45.986", "Si -5.783 1.142 37.133", "Si -2.011 1.109 37.122", "Ni -7.106 6.168 46.731", "Ni -3.223 4.506 46.779", "Si -5.490 4.506 46.557", "Ni -0.964 4.506 48.223", "Ni -4.854 6.166 48.154", "Ni -3.620 6.172 50.486", "Ni -7.413 4.506 50.539", "Si -1.994 4.506 50.356", "Si -7.100 6.171 48.990", "Si -2.577 6.169 48.375", "Si -5.177 4.506 49.728", "Ni -5.131 4.506 51.980", "Ni -1.325 6.173 51.924", "Ni -0.077 6.173 54.255", "Ni -3.883 4.506 54.311", "Si -6.162 4.506 54.104", "Si -3.571 6.173 52.748", "Si -6.744 6.173 52.130", "Si -1.636 4.506 53.486", "Ni -7.107 2.845 46.732", "Ni -3.230 1.173 46.799", "Si -5.508 1.172 46.588", "Ni -0.968 1.173 48.227", "Ni -4.854 2.846 48.154", "Ni -3.620 2.840 50.486", "Ni -7.413 1.172 50.532", "Si -1.996 1.172 50.365", "Si -7.100 2.842 48.990", "Si -2.577 2.843 48.376", "Si -5.171 1.172 49.724", "Ni -5.131 1.172 51.980", "Ni -1.325 2.839 51.924", "Ni -0.077 2.839 54.255", "Ni -3.883 1.172 54.311", "Si -6.162 1.172 54.104", "Si -3.571 2.839 52.748", "Si -6.744 2.839 52.130", "Si -1.636 1.172 53.486"], "doped": ["Si -5.764 3.333 8.289", "Si -3.839 4.444 9.049", "Si -3.837 4.432 11.403", "Si -1.912 5.542 12.188", "Si -1.911 5.532 14.544", "Si -7.685 6.642 15.329", "Si -7.683 6.632 17.685", "Si -7.689 6.666 8.289", "Si -5.764 1.110 9.049", "Si -5.762 1.098 11.403", "Si -3.837 2.208 12.188", "Si -3.835 2.198 14.544", "Si -1.910 3.308 15.329", "Si -1.909 3.298 17.685", "Si -1.914 3.333 8.289", "Si -7.689 4.444 9.049", "Si -7.687 4.432 11.403", "Si -5.762 5.542 12.188", "Si -5.760 5.532 14.544", "Si -3.835 6.642 15.329", "Si -3.834 6.632 17.685", "Si -3.839 6.666 8.289", "Si -1.914 1.110 9.049", "Si -1.912 1.098 11.403", "Si -7.687 2.208 12.188", "Si -7.685 2.198 14.544", "Si -5.760 3.308 15.329", "Si -5.758 3.298 17.686", "H -5.764 3.333 6.794", "H -7.689 6.666 6.794", "H -1.914 3.333 6.794", "H -3.839 6.666 6.794", "Si -5.758 1.074 18.470", "Si -5.757 1.064 20.826", "Si -3.832 2.173 21.610", "Si -3.831 2.164 23.966", "Si -1.907 3.273 24.751", "Si -1.907 3.263 27.107", "Si -7.681 4.368 27.890", "Si -7.683 4.352 30.245", "Si -5.769 5.480 31.017", "Si -7.683 4.408 18.471", "Si -7.682 4.398 20.828", "Si -5.756 5.508 21.610", "Si -5.754 5.498 23.966", "Si -3.831 6.608 24.754", "Si -3.831 6.600 27.111", "Si -1.901 1.036 27.887", "Si -1.897 1.021 30.240", "Si -7.690 2.130 31.052", "Si -1.908 1.074 18.470", "Si -1.907 1.064 20.827", "Si -7.681 2.173 21.612", "Si -7.680 2.164 23.969", "Si -5.754 3.274 24.751", "Si -5.752 3.265 27.107", "Si -3.829 4.377 27.895", "Si -3.829 4.371 30.252", "Si -1.897 5.467 31.036", "Si -3.833 4.408 18.471", "Si -3.831 4.398 20.827", "Si -1.906 5.508 21.614", "Si -1.904 5.499 23.972", "Si -7.676 6.607 24.757", "Si -7.671 6.597 27.114", "Si -5.750 1.048 27.906", "Si -5.745 1.045 30.269", "Si -3.797 2.150 31.039", "Si -5.783 5.472 33.363", "Si -3.841 -0.095 34.096", "Si -3.875 -0.114 36.421", "Si -2.608 1.182 39.484", "Si -7.692 2.113 33.418", "Si -5.739 3.229 34.075", "Si -5.725 3.230 36.386", "Si -3.854 4.351 37.255", "Si -4.845 4.555 39.384", "Si -1.895 5.456 33.396", "Si 0.004 -0.111 34.242", "Si -0.005 -0.162 36.636", "Si -5.682 1.027 39.562", "Si -3.771 2.151 33.396", "Si -1.862 3.273 34.289", "Si -1.807 3.285 36.708", "Si -7.463 4.303 37.541", "C -6.717 4.250 39.250", "Ni -0.282 4.718 40.774", "Ni -4.184 6.379 40.677", "Ni -2.962 6.151 42.982", "Ni -6.651 4.420 42.936", "Si -1.260 4.539 42.866", "Si -6.416 6.265 41.527", "Si -1.943 6.105 40.924", "Si -4.482 4.466 42.030", "Ni -4.499 4.522 44.379", "Ni -0.706 6.201 44.435", "Si -2.940 6.172 45.245", "Si -6.133 6.158 44.541", "Si -0.993 4.513 45.972", "Ni -0.283 1.072 40.708", "Ni -4.153 2.617 40.602", "Ni -2.918 2.896 42.936", "Ni -6.752 1.233 43.119", "Si -1.324 1.183 42.799", "Si -6.571 2.948 40.636", "Si -1.780 2.953 40.861", "Si -4.539 1.225 42.337", "Ni -4.469 1.170 44.520", "Ni -0.679 2.841 44.399", "Si -2.929 2.865 45.212", "Si -6.093 2.865 44.614", "Si -0.994 1.193 45.978", "Si -5.767 1.028 37.220", "Si -1.988 1.001 37.261", "Ni -7.118 6.173 46.725", "Ni -3.243 4.510 46.795", "Si -5.504 4.514 46.549", "Ni -0.971 4.512 48.233", "Ni -4.864 6.173 48.153", "Ni -3.625 6.177 50.485", "Ni -7.420 4.514 50.541", "Si -2.000 4.511 50.365", "Si -7.110 6.178 48.987", "Si -2.584 6.179 48.375", "Si -5.183 4.513 49.732", "Ni -5.131 4.506 51.980", "Ni -1.325 6.173 51.924", "Ni -0.077 6.173 54.255", "Ni -3.883 4.506 54.311", "Si -6.162 4.506 54.104", "Si -3.571 6.173 52.748", "Si -6.744 6.173 52.130", "Si -1.636 4.506 53.486", "Ni -7.125 2.857 46.739", "Ni -3.241 1.192 46.804", "Si -5.525 1.181 46.602", "Ni -0.975 1.184 48.225", "Ni -4.865 2.857 48.163", "Ni -3.624 2.843 50.490", "Ni -7.420 1.174 50.533", "Si -2.001 1.175 50.369", "Si -7.107 2.848 48.998", "Si -2.588 2.851 48.381", "Si -5.177 1.178 49.725", "Ni -5.131 1.172 51.980", "Ni -1.325 2.839 51.924", "Ni -0.077 2.839 54.255", "Ni -3.883 1.172 54.311", "Si -6.162 1.172 54.104", "Si -3.571 2.839 52.748", "Si -6.744 2.839 52.130", "Si -1.636 1.172 53.486"]}, "notes_on_the_results": {"warnings": ["At the interface r²SCAN puts C 0.24 eV lower in place of Ni, so the main values aren't those of its lowest site.", "At the interface, the lowest site is a distorted one only at the higher density, and the lower density's values take an undistorted one.", "In r²SCAN the segregation energy from Si changes by +0.15 eV at the lower density, so the main value isn't a lone dopant's.", "Inside NiSi, r²SCAN puts C 1.23 eV lower in place of Ni, so the main value from there isn't counted from its lowest site."]}, "run_times": ["r²SCAN relaxation in our DFT code, 46 runs (152 to 304 atoms): 174 to 561 s each on 16 vCPUs (AMD EPYC, Intel Xeon).", "search of the dopant's sites with the learned potential PET-MAD (152 atoms): 569 s on 16 vCPUs (Intel Xeon).", "r²SCAN single point in our DFT code, 38 runs (2 to 304 atoms): 3 to 596 s each on 16 vCPUs (AMD EPYC).", "HSE06 single point in our DFT code, 14 runs (152 atoms): 252 to 504 s each on 32 vCPUs (AMD EPYC).", "HSE06 single point in our DFT code (2 atoms): 7 s on 16 vCPUs (AMD EPYC).", "HSE06 single point in our DFT code (8 atoms): 79 s on 16 vCPUs (AMD EPYC).", "r²SCAN band edges of a bulk crystal in our DFT code, 2 runs (2 atoms): 5 s each on 16 vCPUs (AMD EPYC).", "HSE06 band edges of a bulk crystal in our DFT code (2 atoms): 7 s on 16 vCPUs (AMD EPYC)."]}